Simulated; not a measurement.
{"formula": "HfRhPdGa", "space_group": "I-4m2", "property": "Bader charges", "method": {"name": "r²SCAN, with Bader's analysis of the density", "program": "our DFT code", "known_error": "In our tests on over 100 crystals, our DFT code's and VASP's mean charges of an element differed by 0.01 e in the median, and by about 0.3 e at most, in perchlorates, where our DFT code's match a calculation with all the electrons."}, "notes": ["A Bader charge is not an oxidation state: in a salt it's usually smaller, and in an alloy it also counts how the atoms share the space.", "Our own script averages the atoms' charges, and gives any maximum of the density on a bond between two like atoms of a non-metal or metalloid to those atoms.", "Electrons between the atoms, as in an electride, count as an atom's unless the density has a maximum there.", "The values leave out spin–orbit coupling."], "values": {"mean_charges_e": {"Hf": 1.71, "Rh": -0.99, "Pd": -0.82, "Ga": 0.1}, "mean_basin_volumes_Å3": {"Hf": 12.5, "Rh": 18.5, "Pd": 17.6, "Ga": 13.8}}, "structure": {"cell": {"a": 4.081, "c": 7.502}, "sites": [["Hf", "2a", 0, 0, 0], ["Rh", "2c", 0, 0.5, 0.25], ["Pd", "2d", 0, 0.5, 0.75], ["Ga", "2b", 0, 0, 0.5]], "relaxed_in": "r²SCAN", "starting_structure": "a calculated one from the Alexandria database"}, "ground_state": {"method": "r²SCAN", "program": "our DFT code", "energy_above_hull_meV_per_atom": 38, "magnetic_order": "none"}, "run_times": {"this_property": ["Our DFT code, r²SCAN single point with Bader charges (4 atoms, 3,456 k-points): 39 s on 4 vCPUs (AMD EPYC)."]}}